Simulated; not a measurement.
{"material": "Si₀.₅₆₂₅Ge₀.₄₃₇₅/Si₀.₈₇₅Sn₀.₁₂₅ on Si₀.₅Ge₀.₅(001)", "family": "junctions of silicon, germanium and tin", "design": {"substrate": "Si0.5Ge0.5", "face": "001", "first": "Si0.5625Ge0.4375", "second": "Si0.875Sn0.125"}, "junction": "Si₀.₅₆₂₅Ge₀.₄₃₇₅/Si₀.₈₇₅Sn₀.₁₂₅ on Si₀.₅Ge₀.₅(001)", "substrate": "Si0.5Ge0.5", "face": "001", "method": "VASP. Each layer is strained to the substrate's lattice and relaxed in r²SCAN+rVV10. Its band edges are HSE06's, plus the shift that spin–orbit coupling gives the valence edge in r²SCAN. A superlattice of the two, relaxed in r²SCAN, lines them up. An alloy's conduction edge is the centre of its lowest unfolded valley. Its valence edge comes from the centre of its cell's three top levels, split again by the standard three-band formula, with its parents' calculated splitting under this strain and the cell's own strength of spin–orbit coupling.", "check_against_measurements": {"summary": "Against 19 measured junctions on (001), the barrier for holes missed by 0.10 eV on average, which passed narrowly. Most were measured by only one laboratory each, 17 have pure silicon as one side, and only three differ in tin, by up to 10%. The four barriers for electrons all join silicon to alloys with at most 35% germanium, so those in germanium-rich or tin alloys are unchecked, as are junctions of germanium with its tin alloys, the (110) face and the gaps.", "properties": {"barrier for holes": {"bar": "met", "least_change_taken_as_resolved": "0.2 eV"}, "barrier for electrons": {"bar": "missed, with only four measured junctions against the six needed, though those were 0.05 eV off on average", "least_change_taken_as_resolved": "0.2 eV"}}}, "limits": "The atoms are at rest and the interfaces abrupt. Each layer is taken as coherent and uniform, whether or not it could be grown so. This method's gaps are mostly too small, by up to about 0.3 eV in cubic III–V compounds, 0.5 in cubic II–VI ones and 0.9 in ZnO, so it can close a narrow gap that is really open. Against the centre of the top levels in cells of 256 atoms, in r²SCAN without spin–orbit coupling, an alloy's valence edge was mostly within 0.04 eV, but up to 0.12 too low in alloys of very unlike anions, whose highest, partly localised level lay up to 0.18 above it. The small cell also mixes the valleys, so the conduction edge can lie 0.3 eV above the cell's lowest level, and is then uncertain by about 0.1.", "definition": "A barrier is the step in energy that a carrier meets in passing from the first layer into the second, as the mean of the superlattice's two interfaces. For electrons it is the second layer's conduction edge less the first's, and for holes the first layer's valence edge less the second's.", "barriers_eV": {"HSE06": {"electrons": -0.107, "holes": 0.018}, "HSE06 with spin–orbit coupling": {"electrons": -0.107, "holes": -0.005}}, "alignment_as_calculated": "of type I, with both carriers in the second layer, though its smaller barrier is near enough to zero for the method's error to change the type", "first_layer": {"material": "Si0.5625Ge0.4375", "cell": "one special quasirandom structure of 32 atoms", "unstrained_a_by_Vegards_law_A": 5.527, "mean_strain_in_plane_percent": 0.25, "strain_along_growth_axis_percent": -0.34, "mean_tensile_stress_in_plane_GPa": 0.5, "mean_bond_lengths_A": {"Ge–Ge": 2.44, "Si–Ge": 2.399, "Si–Si": 2.361}, "band_gap_eV": {"HSE06": 0.999, "HSE06 with spin–orbit coupling": 0.955}, "HSE06_valleys_above_conduction_edge_eV": {"Δ": [0.08, 0.08, 0.0], "X": [0.19, 0.2, 0.14], "L": [0.54, 0.54, 0.55, 0.53], "Γ": [1.64]}, "splitting_of_top_two_valence_bands_from_its_parents_under_this_strain_eV": 0.023, "small_cells_own_highest_level_above_the_valence_edge_eV": -0.005, "structure_before_relaxing": {"cell_A": [[7.836, 0.0, 0.0], [0.0, 7.836, 0.0], [0.0, 0.0, 11.028]], "symbols": ["Si", "Si", "Ge", "Si", "Si", "Si", "Ge", "Si", "Ge", "Si", "Si", "Si", "Ge", "Ge", "Si", "Ge", "Si", "Si", "Si", "Si", "Si", "Ge", "Si", "Ge", "Ge", "Ge", "Si", "Ge", "Ge", "Ge", "Si", "Ge"], "positions_A": [[0.0, 0.0, 0.689], [1.959, 0.0, 2.068], [1.959, 1.959, 3.446], [0.0, 1.959, 4.825], [0.0, 0.0, 6.203], [1.959, 0.0, 7.582], [1.959, 1.959, 8.96], [0.0, 1.959, 10.339], [0.0, 3.918, 0.689], [1.959, 3.918, 2.068], [1.959, 5.877, 3.446], [0.0, 5.877, 4.825], [0.0, 3.918, 6.203], [1.959, 3.918, 7.582], [1.959, 5.877, 8.96], [0.0, 5.877, 10.339], [3.918, 0.0, 0.689], [5.877, 0.0, 2.068], [5.877, 1.959, 3.446], [3.918, 1.959, 4.825], [3.918, 0.0, 6.203], [5.877, 0.0, 7.582], [5.877, 1.959, 8.96], [3.918, 1.959, 10.339], [3.918, 3.918, 0.689], [5.877, 3.918, 2.068], [5.877, 5.877, 3.446], [3.918, 5.877, 4.825], [3.918, 3.918, 6.203], [5.877, 3.918, 7.582], [5.877, 5.877, 8.96], [3.918, 5.877, 10.339]]}, "structure_after_relaxing": {"cell_A": [[7.836, 0.0, 0.0], [0.0, 7.836, 0.0], [0.0, 0.0, 11.016]], "symbols": ["Si", "Si", "Ge", "Si", "Si", "Si", "Ge", "Si", "Ge", "Si", "Si", "Si", "Ge", "Ge", "Si", "Ge", "Si", "Si", "Si", "Si", "Si", "Ge", "Si", "Ge", "Ge", "Ge", "Si", "Ge", "Ge", "Ge", "Si", "Ge"], "positions_A": [[-0.007, 0.02, 0.712], [1.951, -0.017, 2.043], [1.959, 1.943, 3.442], [-0.016, 1.922, 4.815], [0.021, -0.006, 6.171], [1.952, -0.016, 7.53], [1.929, 1.914, 8.951], [-0.018, 1.922, 10.345], [0.021, 3.896, 0.687], [1.95, 3.935, 2.095], [1.93, 5.893, 3.414], [0.003, 5.915, 4.788], [-0.008, 3.926, 6.142], [1.95, 3.937, 7.584], [1.958, 5.922, 8.923], [0.003, 5.916, 10.314], [3.924, -0.008, 0.739], [5.884, 0.002, 2.07], [5.878, 1.913, 3.471], [3.935, 1.921, 4.817], [3.898, 0.02, 6.198], [5.885, 0.004, 7.557], [5.906, 1.942, 8.978], [3.937, 1.922, 10.346], [3.897, 3.927, 0.715], [5.886, 3.914, 2.128], [5.905, 5.921, 3.443], [3.914, 5.915, 4.788], [3.926, 3.895, 6.172], [5.886, 3.914, 7.614], [5.878, 5.893, 8.95], [3.915, 5.917, 10.315]]}}, "second_layer": {"material": "Si0.875Sn0.125", "cell": "one special quasirandom structure of 32 atoms", "unstrained_a_by_Vegards_law_A": 5.569, "mean_strain_in_plane_percent": -0.5, "strain_along_growth_axis_percent": 0.27, "mean_tensile_stress_in_plane_GPa": -0.7, "mean_bond_lengths_A": {"Si–Si": 2.368, "Si–Sn": 2.531, "Sn–Sn": 2.689}, "band_gap_eV": {"HSE06": 0.91, "HSE06 with spin–orbit coupling": 0.844}, "HSE06_valleys_above_conduction_edge_eV": {"Δ": [0.0, 0.0, 0.0], "X": [0.04, 0.09, 0.03], "L": [0.81, 0.79, 0.81, 0.79], "Γ": [1.76]}, "splitting_of_top_two_valence_bands_from_its_parents_under_this_strain_eV": 0.041, "small_cells_own_highest_level_above_the_valence_edge_eV": 0.067, "structure_before_relaxing": {"cell_A": [[7.836, 0.0, 0.0], [0.0, 7.836, 0.0], [0.0, 0.0, 11.191]], "symbols": ["Si", "Si", "Si", "Si", "Si", "Si", "Si", "Si", "Si", "Si", "Si", "Si", "Si", "Si", "Si", "Si", "Si", "Si", "Si", "Sn", "Si", "Sn", "Si", "Sn", "Si", "Si", "Si", "Si", "Si", "Si", "Sn", "Si"], "positions_A": [[0.0, 0.0, 0.699], [1.959, 0.0, 2.098], [1.959, 1.959, 3.497], [0.0, 1.959, 4.896], [0.0, 0.0, 6.295], [1.959, 0.0, 7.694], [1.959, 1.959, 9.093], [0.0, 1.959, 10.491], [0.0, 3.918, 0.699], [1.959, 3.918, 2.098], [1.959, 5.877, 3.497], [0.0, 5.877, 4.896], [0.0, 3.918, 6.295], [1.959, 3.918, 7.694], [1.959, 5.877, 9.093], [0.0, 5.877, 10.491], [3.918, 0.0, 0.699], [5.877, 0.0, 2.098], [5.877, 1.959, 3.497], [3.918, 1.959, 4.896], [3.918, 0.0, 6.295], [5.877, 0.0, 7.694], [5.877, 1.959, 9.093], [3.918, 1.959, 10.491], [3.918, 3.918, 0.699], [5.877, 3.918, 2.098], [5.877, 5.877, 3.497], [3.918, 5.877, 4.896], [3.918, 3.918, 6.295], [5.877, 3.918, 7.694], [5.877, 5.877, 9.093], [3.918, 5.877, 10.491]]}, "structure_after_relaxing": {"cell_A": [[7.836, 0.0, 0.0], [0.0, 7.836, 0.0], [0.0, 0.0, 11.168]], "symbols": ["Si", "Si", "Si", "Si", "Si", "Si", "Si", "Si", "Si", "Si", "Si", "Si", "Si", "Si", "Si", "Si", "Si", "Si", "Si", "Sn", "Si", "Sn", "Si", "Sn", "Si", "Si", "Si", "Si", "Si", "Si", "Sn", "Si"], "positions_A": [[0.022, 0.004, 0.698], [1.922, -0.017, 2.123], [1.844, 1.973, 3.37], [0.039, 1.975, 4.827], [0.133, -0.009, 6.123], [1.907, -0.042, 7.674], [1.849, 1.957, 8.968], [0.031, 1.986, 10.481], [0.042, 3.927, 0.721], [1.923, 3.931, 2.121], [1.938, 5.852, 3.49], [0.022, 5.857, 4.851], [0.027, 3.925, 6.224], [1.924, 3.952, 7.681], [1.929, 5.873, 9.11], [0.132, 5.87, 10.598], [3.898, -0.084, 0.828], [5.916, -0.038, 2.096], [5.993, 1.956, 3.394], [3.886, 1.971, 4.837], [3.77, -0.116, 6.258], [5.91, 0.066, 7.575], [6.004, 2.085, 9.06], [3.905, 1.978, 10.483], [3.884, 4.008, 0.85], [5.917, 3.953, 2.098], [5.899, 5.875, 3.518], [3.896, 5.845, 4.865], [3.904, 4.008, 6.358], [5.922, 3.869, 7.58], [5.879, 5.777, 9.222], [3.769, 5.866, 10.614]]}}, "superlattice_before_relaxing": {"cell_A": [[7.836, 0.0, 0.0], [0.0, 7.836, 0.0], [0.0, 0.0, 33.277]], "symbols": ["Si", "Si", "Ge", "Si", "Si", "Si", "Ge", "Si", "Ge", "Si", "Si", "Si", "Ge", "Ge", "Si", "Ge", "Si", "Si", "Si", "Si", "Si", "Ge", "Si", "Ge", "Ge", "Ge", "Si", "Ge", "Ge", "Ge", "Si", "Ge", "Si", "Si", "Ge", "Si", "Ge", "Si", "Si", "Si", "Si", "Si", "Si", "Si", "Ge", "Ge", "Si", "Ge", "Si", "Si", "Si", "Si", "Si", "Si", "Si", "Si", "Si", "Si", "Si", "Si", "Si", "Si", "Si", "Si", "Si", "Si", "Si", "Sn", "Si", "Sn", "Si", "Sn", "Si", "Si", "Si", "Si", "Si", "Si", "Sn", "Si", "Si", "Si", "Si", "Si", "Si", "Si", "Si", "Si", "Si", "Si", "Si", "Sn", "Si", "Si", "Si", "Si"], "positions_A": [[7.829, 0.02, 0.712], [1.951, 7.819, 2.043], [1.959, 1.943, 3.442], [7.82, 1.922, 4.815], [0.021, 7.83, 6.171], [1.952, 7.82, 7.53], [1.929, 1.914, 8.951], [7.818, 1.922, 10.345], [0.021, 3.896, 0.687], [1.95, 3.935, 2.095], [1.93, 5.893, 3.414], [0.003, 5.915, 4.788], [7.828, 3.926, 6.142], [1.95, 3.937, 7.584], [1.958, 5.922, 8.923], [0.003, 5.916, 10.314], [3.924, 7.828, 0.739], [5.884, 0.002, 2.07], [5.878, 1.913, 3.471], [3.935, 1.921, 4.817], [3.898, 0.02, 6.198], [5.885, 0.004, 7.557], [5.906, 1.942, 8.978], [3.937, 1.922, 10.346], [3.897, 3.927, 0.715], [5.886, 3.914, 2.128], [5.905, 5.921, 3.443], [3.914, 5.915, 4.788], [3.926, 3.895, 6.172], [5.886, 3.914, 7.614], [5.878, 5.893, 8.95], [3.915, 5.917, 10.315], [7.829, 0.02, 11.729], [1.951, 7.819, 13.059], [1.959, 1.943, 14.458], [7.82, 1.922, 15.832], [0.021, 3.896, 11.703], [1.95, 3.935, 13.111], [1.93, 5.893, 14.431], [0.003, 5.915, 15.804], [3.924, 7.828, 11.755], [5.884, 0.002, 13.087], [5.878, 1.913, 14.487], [3.935, 1.921, 15.833], [3.897, 3.927, 11.732], [5.886, 3.914, 13.145], [5.905, 5.921, 14.46], [3.914, 5.915, 15.804], [0.022, 0.004, 17.223], [1.922, 7.819, 18.647], [1.844, 1.973, 19.894], [0.039, 1.975, 21.351], [0.133, 7.827, 22.647], [1.907, 7.795, 24.198], [1.849, 1.957, 25.493], [0.031, 1.986, 27.005], [0.042, 3.927, 17.245], [1.923, 3.931, 18.645], [1.938, 5.852, 20.014], [0.022, 5.857, 21.375], [0.027, 3.925, 22.749], [1.924, 3.952, 24.206], [1.929, 5.873, 25.634], [0.132, 5.87, 27.122], [3.898, 7.752, 17.352], [5.916, 7.798, 18.62], [5.993, 1.956, 19.919], [3.886, 1.971, 21.361], [3.77, 7.721, 22.783], [5.91, 0.066, 24.1], [6.004, 2.085, 25.584], [3.905, 1.978, 27.008], [3.884, 4.008, 17.375], [5.917, 3.953, 18.622], [5.899, 5.875, 20.042], [3.896, 5.845, 21.39], [3.904, 4.008, 22.882], [5.922, 3.869, 24.105], [5.879, 5.777, 25.747], [3.769, 5.866, 27.138], [0.022, 0.004, 28.391], [1.922, 7.819, 29.816], [1.844, 1.973, 31.063], [0.039, 1.975, 32.519], [0.042, 3.927, 28.413], [1.923, 3.931, 29.813], [1.938, 5.852, 31.182], [0.022, 5.857, 32.544], [3.898, 7.752, 28.52], [5.916, 7.798, 29.789], [5.993, 1.956, 31.087], [3.886, 1.971, 32.53], [3.884, 4.008, 28.543], [5.917, 3.953, 29.791], [5.899, 5.875, 31.21], [3.896, 5.845, 32.558]]}, "superlattice_after_relaxing": {"cell_A": [[7.836, 0.0, 0.0], [0.0, 7.836, 0.0], [0.0, 0.0, 33.277]], "symbols": ["Si", "Si", "Ge", "Si", "Si", "Si", "Ge", "Si", "Ge", "Si", "Si", "Si", "Ge", "Ge", "Si", "Ge", "Si", "Si", "Si", "Si", "Si", "Ge", "Si", "Ge", "Ge", "Ge", "Si", "Ge", "Ge", "Ge", "Si", "Ge", "Si", "Si", "Ge", "Si", "Ge", "Si", "Si", "Si", "Si", "Si", "Si", "Si", "Ge", "Ge", "Si", "Ge", "Si", "Si", "Si", "Si", "Si", "Si", "Si", "Si", "Si", "Si", "Si", "Si", "Si", "Si", "Si", "Si", "Si", "Si", "Si", "Sn", "Si", "Sn", "Si", "Sn", "Si", "Si", "Si", "Si", "Si", "Si", "Sn", "Si", "Si", "Si", "Si", "Si", "Si", "Si", "Si", "Si", "Si", "Si", "Si", "Sn", "Si", "Si", "Si", "Si"], "positions_A": [[7.819, 0.005, 0.655], [1.933, 7.793, 2.025], [1.961, 1.942, 3.409], [7.821, 1.919, 4.801], [0.022, 7.84, 6.188], [1.955, 7.822, 7.547], [1.931, 1.909, 8.981], [7.82, 1.917, 10.382], [0.01, 3.913, 0.637], [1.932, 3.958, 2.079], [1.9, 5.892, 3.43], [0.003, 5.914, 4.83], [7.829, 3.912, 6.161], [1.954, 3.931, 7.604], [1.959, 5.922, 8.946], [0.006, 5.917, 10.351], [3.931, 7.712, 0.758], [5.899, -0.021, 2.066], [5.874, 1.91, 3.451], [3.932, 1.919, 4.806], [3.896, 0.021, 6.201], [5.882, 0.007, 7.576], [5.904, 1.938, 9.012], [3.936, 1.917, 10.383], [3.902, 4.048, 0.739], [5.9, 3.935, 2.128], [5.93, 5.922, 3.467], [3.911, 5.914, 4.783], [3.926, 3.892, 6.177], [5.884, 3.908, 7.637], [5.878, 5.894, 8.977], [3.913, 5.918, 10.352], [7.832, 0.02, 11.781], [1.955, 7.821, 13.125], [1.96, 1.947, 14.538], [7.809, 1.941, 15.915], [0.026, 3.893, 11.744], [1.954, 3.929, 13.163], [1.94, 5.884, 14.487], [-0.005, 5.887, 15.833], [3.922, 7.83, 11.804], [5.881, 0.003, 13.141], [5.88, 1.918, 14.544], [3.949, 1.941, 15.914], [3.893, 3.922, 11.768], [5.883, 3.909, 13.18], [5.897, 5.911, 14.498], [3.926, 5.888, 15.878], [-0.003, -0.043, 17.231], [1.941, 7.804, 18.589], [1.838, 1.986, 19.809], [0.061, 1.979, 21.318], [0.145, 7.818, 22.603], [1.907, 7.792, 24.173], [1.847, 1.96, 25.467], [0.036, 1.996, 26.987], [-0.02, 3.951, 17.192], [1.94, 3.939, 18.516], [1.971, 5.834, 19.946], [0.032, 5.849, 21.307], [0.036, 3.931, 22.712], [1.924, 3.955, 24.181], [1.93, 5.872, 25.614], [0.139, 5.867, 27.111], [3.927, 7.85, 17.288], [5.903, 7.809, 18.619], [6.004, 1.955, 19.917], [3.868, 1.976, 21.315], [3.765, 7.727, 22.75], [5.916, 0.066, 24.067], [6.007, 2.091, 25.563], [3.9, 1.99, 26.991], [3.942, 3.896, 17.249], [5.903, 3.934, 18.607], [5.872, 5.868, 20.011], [3.891, 5.838, 21.372], [3.9, 4.001, 22.859], [5.927, 3.87, 24.074], [5.878, 5.774, 25.732], [3.761, 5.861, 27.129], [0.025, 0.013, 28.365], [1.916, 7.837, 29.801], [1.845, 1.942, 31.127], [-0.02, 1.928, 32.528], [0.057, 3.928, 28.421], [1.916, 3.933, 29.88], [1.926, 5.908, 31.211], [-0.012, 5.912, 32.567], [3.891, 7.757, 28.498], [5.916, 7.805, 29.75], [5.986, 1.958, 31.047], [3.934, 1.932, 32.554], [3.862, 4.01, 28.556], [5.917, 3.963, 29.771], [5.908, 5.893, 31.178], [3.926, 5.916, 32.53]]}, "run_times": ["r²SCAN+rVV10 relaxation of a strained layer in VASP, 2 runs (32 atoms): 1,142 to 1,330 s each on 16 vCPUs (AMD EPYC, Intel Xeon).", "r²SCAN and HSE06 levels of a strained layer in VASP, 2 runs (32 atoms): 821 to 1,270 s each on 16 vCPUs (AMD EPYC).", "r²SCAN levels of a strained layer, without and with spin–orbit coupling, in VASP, 2 runs (32 atoms): 302 to 476 s each on 16 vCPUs (Intel Xeon).", "r²SCAN relaxation of the superlattice in VASP (96 atoms): 713 s on 60 vCPUs (AMD EPYC)."]}